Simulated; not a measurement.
{"formula": "TiFe", "space_group": "Pm-3m", "property": "the elastic constants, and the bulk, shear and Young's moduli, in a hybrid", "method": {"name": "small strains in a hybrid, starting from the crystal as relaxed in r²SCANh", "program": "dft", "run_in": "r²SCANh", "in_general": "The crystal is strained slightly along each independent direction, in the hybrid that relaxed it and its own magnetic order. Each cell's atoms are relaxed on a coarse k-mesh, and r²SCAN's change of stress on a fine one corrects for that, except in a magnetic or correlated insulator, or where a strain nearly closes r²SCAN's gap. The moduli are Hill's means at 0 K. The DFT code relaxes the crystal and each strained cell's atoms, and gives the stresses. Our own scripts combine them and fit the constants."}, "caution": "Some of these results are doubtful; see the notes after them.", "structure": {"cell": {"a": 3.048}, "sites": [["Ti", "1a", 0, 0, 0], ["Fe", "1b", 0.5, 0.5, 0.5]], "relaxed_in": "r²SCANh", "starting_structure": "a measured one from the Crystallography Open Database"}, "values": {"bulk_modulus_in_GPa": null, "shear_modulus_in_GPa": null, "Young's_modulus_in_GPa": null}, "notes_on_the_results": {"notes": ["There are no reliable elastic constants in r²SCANh. A strained cell lies 1.9 meV per atom lower than it would if its stress were linear in the strain, so the stresses give no reliable elastic constants. That can happen where a strain lets an open shell's orbitals or spins settle into another state, or where the crystal is near an instability.", "A linear fit to the stresses all the same gives, in GPa, C₁₁ = 183, C₁₂ = 74.0, C₄₄ = 6.1 (atoms relaxed under strains of about 2%). Hill's mean of those gives a bulk modulus of 110 GPa and a shear modulus of 17.5 GPa. These numbers may be far off, and don't count as results."]}, "run_times": {"this_calculation": ["r²SCAN relaxation in a fixed cell for the elastic constants, 3 runs (2 atoms, 27×27×27 k-mesh, spin-polarised, 1 step): 8 to 64 s each on 16 vCPUs (AMD EPYC), summing to 1.8 min.", "r²SCANh relaxation in a fixed cell for the elastic constants, 3 runs (2 atoms, 1,458 k-points, spin-polarised, 1 step): 2.4 to 5.1 min each on 16 vCPUs, summing to 11 min.", "r²SCAN single point for the elastic constants, 6 runs (2 atoms, spin-polarised): from 6 s (1,458 k-points) to 27 s (27×27×27 k-mesh) on 4 vCPUs (Intel Xeon), summing to 99 s.", "r²SCAN single point for the elastic constants, 2 runs (2 atoms, 27×27×27 k-mesh, spin-polarised): 20 to 21 s each on 16 vCPUs (AMD EPYC).", "r²SCANh single point for the elastic constants, 2 runs (2 atoms, 2,000 k-points, spin-polarised): 2.3 to 4.7 min each on 16 vCPUs.", "Together these used 5.5 vCPU-hours."]}}